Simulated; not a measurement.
{"formula": "Ba2FeO3F", "space_group": "P4/nmm", "property": "magnetic ground state among collinear orders", "method": {"name": "r²SCAN+U (U = 2.5 eV on Fe)", "program": "dft", "known_error": "On oxides and halides with a U in our tests, it told rightly whether a magnet has a net moment or is an antiferromagnet in 158 of 184, missed measured ordered moments by 0.3 μB on average, and gave an order to 10 of 11 that really have none. Its competing phases and elements may have used one too. Put on one zero, their energies agreed within 0.13 meV per atom in nine of ten, but about one magnetic run in fifty ended in another state."}, "notes": ["The moments are spins alone, and a site's is that within a sphere whose radius is about 0.4 of its atom's shortest bond.", "A label such as O1 counts that element's sites, in the structure's order.", "In our tests on oxides, the gap in r²SCAN with a U missed measured ones by 0.5 eV on average, and was about as often too wide as too narrow."], "caution": "Some of these results are doubtful; see the notes after them.", "values": {"magnetic_order": "antiferromagnetic", "kind_of_order_is_decided_in_this_method": true, "net_moment_μB_per_formula_unit": 0.0, "site_moments_μB": {"Fe": [3.78, -3.78], "O1": [0.19, -0.19]}, "list_of_orders": [{"order": "the ground state's order (spins opposed in all of the Fe–Fe pairs at 4.00 Å, half at 6.94 Å and half at 8.19 Å)", "energy_meV_per_magnetic_atom": -173}, {"order": "spins opposed in half of the Fe–Fe pairs at 4.00 Å, half at 6.94 Å and half at 8.19 Å", "energy_meV_per_magnetic_atom": -95}, {"order": "spins opposed in none of the Fe–Fe pairs at 4.00 Å, all at 6.94 Å and all at 8.19 Å", "energy_meV_per_magnetic_atom": -0.7}, {"order": "spins opposed in none of the Fe–Fe pairs at 4.00 Å, all at 6.94 Å and none at 8.19 Å", "energy_meV_per_magnetic_atom": -0.6}, {"order": "parallel spins", "energy_meV_per_magnetic_atom": 0}]}, "structure": {"origin_choice": 2, "cell": {"a": 3.977, "c": 14.068}, "sites": [["Ba", "2c", 0.25, 0.25, 0.1044], ["Ba", "2c", 0.25, 0.25, 0.3773], ["Fe", "2c", 0.25, 0.25, 0.7738], ["O", "2c", 0.25, 0.25, 0.9098], ["O", "4f", 0.75, 0.25, 0.25], ["F", "2c", 0.25, 0.25, 0.572]], "relaxed_in": "r²SCAN+U (U = 2.5 eV on Fe)", "starting_structure": "a calculated one from the Open Quantum Materials Database"}, "ground_state": {"method": "r²SCAN+U", "program": "dft", "energy_above_hull_meV_per_atom": 0}, "notes_on_the_results": {"notes": ["By their coarse meshes of k-points, the list's energies can be several meV off.", "Spins are opposed in all of the Fe–Fe pairs at 3.98 Å and in none at 5.62 Å. The spins form alternating (110) layers, 2.8 Å apart. The pairs that O bridges at over 140° are Fe–O–Fe at 3.98 Å (161°), all opposed.", "This is the lowest state found from seven collinear starts. The list's distances and energies, per Fe, are from rougher runs with fewer k-points, on the structure relaxed from parallel spins. With the two compared states relaxed and with the full k-points, this state lies 176 meV per Fe below parallel spins. The list leaves out further states, from −0.1 up."]}}